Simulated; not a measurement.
{"formula": "GaIBr", "space_group": "P1", "property": "electric field gradients and quadrupole couplings", "method": {"name": "r²SCAN+rVV10", "program": "dft", "known_error": "In our tests on 74 crystals, 83 quadrupole couplings of various elements lay typically 10% from the measured ones, and within 25% four times in five, though small ones can be far off."}, "notes": ["The gradients are for atoms at rest. Vzz is the tensor's principal value of largest size. A coupling is the size of eQVzz/h, for the isotope's tabulated quadrupole moment Q (Stone, IAEA, INDC(NDS)-0833, 2021). A site's number counts its element's sites in the structure's order.", "Spin–orbit coupling is left out, which can move the gradients at and beside I. In our tests it moved some heavy elements' by next to nothing, and Bi's in Bi₂Se₃ by over half.", "The remaining notes are on the crystal's structure and ground state.", "The gap of a halide in r²SCAN+rVV10 is typically 25 to 35% too narrow, by our tests.", "With spin–orbit coupling a gap in r²SCAN+rVV10 is usually too narrow, so it needn't be nearer the real one than the gap without."], "structure": {"cell": {"a": 5.282, "b": 6.472, "c": 6.657, "alpha": 78.8, "beta": 82.23, "gamma": 81.75}, "sites": [["Ga", "1a", 0, 0, 0], ["Ga", "1a", 0.3292, 0.1392, 0.1371], ["I", "1a", 0.1318, 0.7414, 0.7568], ["I", "1a", 0.6687, 0.8226, 0.2992], ["Br", "1a", 0.2259, 0.3653, 0.3736], ["Br", "1a", 0.6635, 0.2804, 0.8594]], "relaxed_in": "r²SCAN+rVV10", "starting_structure": "a calculated one from the Open Quantum Materials Database"}, "values": {"sites": {"Ga1": {"Vzz_1e21_V_per_m2": -10.8, "asymmetry": 0.66, "isotope": "69Ga", "quadrupole_coupling_size_MHz": 44.9, "highest_NQR_line_MHz": 24.0}, "Ga2": {"Vzz_1e21_V_per_m2": -11.7, "asymmetry": 0.64, "isotope": "69Ga", "quadrupole_coupling_size_MHz": 48.2, "highest_NQR_line_MHz": 25.7}, "I1": {"Vzz_1e21_V_per_m2": 61.0, "asymmetry": 0.09, "isotope": "127I", "quadrupole_coupling_size_MHz": 1014, "highest_NQR_line_MHz": 304}, "I2": {"Vzz_1e21_V_per_m2": -49.8, "asymmetry": 0.23, "isotope": "127I", "quadrupole_coupling_size_MHz": 828, "highest_NQR_line_MHz": 246}, "Br1": {"Vzz_1e21_V_per_m2": 39.8, "asymmetry": 0.06, "Vzz_axis": "towards a neighbouring Ga", "isotope": "79Br", "quadrupole_coupling_size_MHz": 297, "highest_NQR_line_MHz": 148}, "Br2": {"Vzz_1e21_V_per_m2": -30.8, "asymmetry": 0.42, "Vzz_axis": "at 90° to its shortest bond (to Ga)", "isotope": "79Br", "quadrupole_coupling_size_MHz": 230, "highest_NQR_line_MHz": 118}}}, "ground_state": {"method": "r²SCAN+rVV10", "program": "dft", "energy_above_hull_meV_per_atom": 10, "magnetic_order": "none"}, "notes_on_the_results": {"notes": ["By Löwdin's projections, Br1's p orbital along the axis of Vzz holds 1.55 electrons, and the two across it 1.90 each on average; Br2's p orbital along the axis of Vzz holds 1.92 electrons, and the two across it 1.64 each on average. These counts move charge from anions to cations, so they compare only between sites with like neighbours, and to about 0.03 electron. In our tests such counts followed large changes of a gradient, but not always those of about 10%."]}, "run_times": {"this_property": ["r²SCAN+rVV10 single point with electric field gradients (6 atoms, 180 k-points): 11 s on 16 vCPUs (Intel Xeon).", "r²SCAN+rVV10 single point (6 atoms, 180 k-points): 10 s on 16 vCPUs (AMD EPYC).", "Together these used 5.6 vCPU-minutes."]}}